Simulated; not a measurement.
{"material": "amorphous SiO₂/largely crystalline HfO₂ with an oxide layer of 75% Na and 25% In", "family": "dipole layers between amorphous silica and largely crystalline hafnia", "design": {"dopant": "In", "codopant": "Na", "share": 75}, "added_cations_1e14_per_cm2": {"In": 1.81, "Na": 5.44}, "method": "Learned potentials made this structure. NEP89 quenched the two films, and PET-MAD relaxed them, and then, with every mass set to 25 u, melted the middle of the stack at 5000 K, held it at 3200 K for 4.5 ps, cooled it to 1400 K in 9 ps and then to 100 K, and relaxed it. r²SCAN at 500 eV (PAW, Γ point, dipole correction) then relaxed it for up to 12 steps, towards 0.12 eV/Å. Atoms tagged 0 stayed where the potentials put them, and those tagged 2 moved as one body. The undoped stacks' and crystalline oxides' values were calculated beforehand in the DFT code, with the same PAW files. A threshold shift is the vacuum step of a blank, which is the same stack with a layer of HfO₂, less this stack's.", "check_against_measurements": "This method missed its check: for six elements, differences between mean shifts were 0.32 V off, where 0.25 was allowed and predicting no change gives 0.44. That supports a large change's direction, and not its size. The other quantities are unchecked. No measured shift was compared for In. No measured shift was compared for Na.", "limits": "There is no silicon channel, gate metal or fixed charge, and the layer was put at the interface by hand. The potentials have no explicit long-range electrostatics. PET-MAD's energies favour large dipoles more than r²SCAN's do, so it probably exaggerates differences between layers. The slab's free faces can set its gap. The melt's height is fixed by an assumed volume for each oxide, which the added thickness mostly repeats.", "note": "This is one small glass. Its step scatters from glass to glass by 0.6 to 1.2 V, depending on the layer, so only the mean of many is a prediction. A state's shares are as the DFT code divides it among the atoms, and another division would give other shares.", "zero_of_the_shifts": "The blank only adds HfO₂ to HfO₂, which should shift nothing, yet its vacuum step lies 0.26 ± 0.05 V from that of the stack with no layer, for an unknown cause. So the zero of these shifts is unsure by about that much, and those from the blank were mostly more negative than the measured ones.", "threshold_shift_of_all_cells_V": {"mean": -1.382, "standard_error": 0.087, "cells": 126, "mean_from_the_stack_with_no_layer": -1.115}, "r2SCAN": {"vacuum_step_hafnia_less_silica_eV": -2.041, "slab_gap_eV": 1.339, "highest_filled_state_shares": {"O": 0.95, "Si": 0.04, "Hf": 0.0, "Na": 0.01, "In": 0.0}, "lowest_empty_state_shares": {"O": 0.55, "Si": 0.02, "Hf": 0.12, "Na": 0.03, "In": 0.27}, "threshold_shift_V": 0.676, "largest_force_left_eV_per_angstrom": 0.096, "dopants": {"In": {"effective_coordination_number": 4.49, "oxygen_bond_angstrom": 2.09, "share_of_its_oxygens_on_Si": 0.25, "share_of_its_oxygens_on_Hf": 0.75}, "Na": {"effective_coordination_number": 3.69, "oxygen_bond_angstrom": 2.321, "share_of_its_oxygens_on_Si": 0.6, "share_of_its_oxygens_on_Hf": 0.45}}, "Si_O_Si_bridges": 43, "oxygens_on_one_Si": 10, "O_O_bonds": 0}, "structure_from_the_learned_potentials": {"cell_angstrom": [10.5, 10.5, 29.0], "elements": "O O O O O Si Si O Si Si Si Si O O O O O O Si O O O Si O Si Si O Si Si O O O O O O Si O O O O Si O O O O Si Si Si O O O Si Si Si O O O O O O O Si O O O Si O O Si Si O O Hf O O O Hf Hf O O O O Hf O O Hf O O Hf O Hf O O O Hf O O O O O Hf Hf O O O O O O O Hf O O O O O O O Hf Hf Hf Hf O O O O O Hf O O Hf Hf O O Hf Hf O O Hf Hf O Hf Hf O O Na O O Na O Na O In O Na Na Na O In", "tags": "00011101110100101100001110110011101000110001010010101100001001111000111112211211212111211122221112222112222221121112112221112222221211211211122111111111111111", "positions_angstrom": [[0.65, 7.372, 8.935], [7.923, 1.244, 9.163], [8.606, 9.774, 6.15], [2.893, 5.466, 12.676], [3.267, 9.642, 10.534], [7.956, 6.647, 10.28], [7.054, 9.508, 6.593], [6.806, 6.7, 11.432], [8.259, 2.789, 9.483], [5.631, 3.326, 14.456], [3.577, 5.791, 7.525], [7.105, 8.676, 15.166], [9.646, 9.429, 8.458], [1.666, 3.479, 5.598], [4.149, 0.562, 12.532], [0.365, 2.667, 7.696], [0.751, 4.515, 11.677], [5.582, 8.964, 11.778], [6.63, 6.561, 7.328], [2.725, 1.775, 7.22], [2.504, 6.864, 6.926], [7.392, 6.573, 8.773], [2.731, 1.271, 12.954], [0.613, 9.216, 10.711], [7.469, 2.817, 12.206], [6.426, 0.661, 8.901], [5.555, 0.505, 10.243], [9.71, 4.224, 11.298], [10.016, 9.482, 6.89], [9.395, 3.806, 5.826], [9.69, 2.99, 10.237], [9.065, 5.51, 10.546], [7.259, 8.079, 13.62], [0.58, 0.2, 6.707], [7.956, 1.383, 12.62], [1.262, 1.297, 7.71], [8.175, 3.65, 8.139], [7.003, 2.709, 5.899], [7.173, 3.202, 10.618], [6.106, 3.306, 12.902], [0.353, 3.848, 6.55], [1.536, 0.612, 9.138], [5.041, 6.431, 7.617], [1.638, 0.724, 11.859], [3.737, 4.37, 6.78], [3.8, 5.904, 13.973], [5.783, 1.675, 6.208], [3.136, 2.977, 6.214], [8.753, 3.894, 12.579], [4.432, 2.27, 5.481], [2.265, 0.784, 14.428], [7.929, 3.869, 6.552], [6.086, 7.635, 12.555], [1.782, 10.343, 10.528], [6.676, 9.743, 8.166], [6.801, 7.912, 6.423], [5.627, 1.62, 7.843], [6.175, 0.134, 5.767], [4.722, 4.696, 14.498], [0.434, 5.36, 7.166], [0.163, 8.031, 6.473], [10.182, 8.477, 9.619], [8.862, 8.019, 10.456], [6.904, 3.482, 15.413], [2.854, 6.282, 15.215], [0.928, 6.899, 7.379], [2.892, 5.455, 8.957], [7.207, 5.324, 6.441], [4.637, 10.172, 11.271], [1.868, 4.196, 12.827], [4.827, 7.017, 13.341], [1.189, 4.188, 14.255], [10.406, 2.681, 17.857], [1.544, 0.279, 21.506], [10.288, 8.385, 23.516], [6.924, 4.347, 19.357], [7.041, 7.882, 17.96], [3.291, 1.696, 21.989], [4.621, 2.124, 14.826], [1.541, 1.291, 17.591], [6.793, 0.326, 23.46], [10.26, 6.462, 15.713], [10.289, 6.944, 21.992], [0.315, 9.212, 15.635], [4.887, 4.264, 17.679], [8.576, 5.444, 19.443], [5.04, 8.059, 21.702], [8.496, 6.466, 17.716], [1.173, 5.185, 15.976], [10.148, 4.081, 19.262], [5.041, 9.532, 23.091], [8.552, 5.531, 21.506], [3.29, 0.327, 23.462], [8.537, 8.057, 21.704], [1.749, 10.339, 16.103], [3.294, 4.325, 19.754], [3.224, 1.469, 19.823], [6.787, 8.385, 23.519], [5.04, 2.81, 21.699], [6.792, 5.575, 23.461], [5.041, 4.282, 23.089], [1.524, 5.379, 19.396], [6.1, 7.784, 16.051], [10.293, 5.576, 23.466], [3.291, 5.577, 23.464], [3.291, 8.387, 23.516], [8.552, 0.279, 21.506], [1.543, 5.529, 21.507], [10.293, 0.325, 23.464], [10.126, 7.954, 17.067], [1.709, 4.007, 17.674], [8.541, 2.808, 21.704], [6.506, 9.726, 18.564], [3.49, 9.411, 16.412], [1.55, 6.627, 17.662], [1.54, 8.057, 21.705], [3.504, 9.476, 19.312], [3.176, 7.905, 18.073], [3.289, 6.947, 21.991], [6.788, 6.946, 21.992], [1.541, 9.532, 23.091], [5.021, 7.021, 18.113], [6.777, 1.39, 19.891], [10.08, 3.694, 16.282], [5.045, 0.283, 21.506], [10.292, 3.135, 23.513], [8.541, 9.531, 23.091], [6.789, 3.136, 23.515], [1.543, 2.808, 21.702], [1.543, 4.281, 23.091], [1.687, 0.143, 19.405], [3.293, 3.135, 23.516], [4.771, 1.319, 17.658], [5.128, 5.324, 19.348], [6.79, 1.698, 21.99], [10.352, 6.598, 19.904], [6.909, 6.884, 19.834], [8.544, 4.281, 23.09], [5.074, 0.33, 19.394], [8.961, 8.967, 18.603], [8.432, 0.273, 19.244], [10.292, 1.694, 21.989], [5.042, 5.532, 21.505], [3.047, 6.843, 19.81], [5.717, 5.609, 16.217], [8.369, 8.615, 16.161], [10.367, 1.105, 19.748], [8.217, 1.493, 14.99], [1.29, 9.177, 18.043], [2.195, 6.411, 10.646], [8.739, 1.501, 17.705], [3.438, 2.921, 18.15], [2.735, 2.852, 12.644], [8.746, 4.767, 14.821], [6.743, 2.875, 17.629], [8.367, 9.872, 12.027], [6.638, 10.219, 15.014], [4.902, 0.379, 15.783]]}, "structure_after_r2SCAN": {"cell_angstrom": [10.5, 10.5, 29.0], "elements": "O O O O O Si Si O Si Si Si Si O O O O O O Si O O O Si O Si Si O Si Si O O O O O O Si O O O O Si O O O O Si Si Si O O O Si Si Si O O O O O O O Si O O O Si O O Si Si O O Hf O O O Hf Hf O O O O Hf O O Hf O O Hf O Hf O O O Hf O O O O O Hf Hf O O O O O O O Hf O O O O O O O Hf Hf Hf Hf O O O O O Hf O O Hf Hf O O Hf Hf O O Hf Hf O Hf Hf O O Na O O Na O Na O In O Na Na Na O In", "tags": "00011101110100101100001110110011101000110001010010101100001001111000111112211211212111211122221112222112222221121112112221112222221211211211122111111111111111", "positions_angstrom": [[0.65, 7.372, 8.935], [7.923, 1.244, 9.163], [8.606, 9.774, 6.15], [2.936, 5.587, 12.622], [3.273, 9.693, 10.568], [7.96, 6.693, 10.271], [7.054, 9.508, 6.593], [6.831, 6.783, 11.446], [8.26, 2.797, 9.482], [5.659, 3.54, 14.44], [3.577, 5.791, 7.525], [7.128, 8.918, 15.119], [9.646, 9.429, 8.458], [1.666, 3.479, 5.598], [4.156, 0.682, 12.518], [0.365, 2.667, 7.696], [0.762, 4.611, 11.651], [5.619, 9.082, 11.75], [6.63, 6.561, 7.328], [2.725, 1.775, 7.22], [2.504, 6.864, 6.926], [7.392, 6.573, 8.773], [2.733, 1.396, 12.904], [0.632, 9.235, 10.715], [7.478, 2.923, 12.21], [6.426, 0.661, 8.901], [5.549, 0.583, 10.236], [9.731, 4.282, 11.262], [10.016, 9.482, 6.89], [9.395, 3.806, 5.826], [9.696, 3.022, 10.23], [9.07, 5.557, 10.519], [7.273, 8.252, 13.603], [0.58, 0.2, 6.707], [7.94, 1.494, 12.669], [1.262, 1.297, 7.71], [8.175, 3.65, 8.139], [7.003, 2.709, 5.899], [7.185, 3.234, 10.612], [6.131, 3.48, 12.891], [0.353, 3.848, 6.55], [1.536, 0.612, 9.138], [5.041, 6.431, 7.617], [1.638, 0.804, 11.839], [3.737, 4.37, 6.78], [3.815, 6.078, 13.918], [5.783, 1.675, 6.208], [3.136, 2.977, 6.214], [8.778, 3.978, 12.554], [4.432, 2.27, 5.481], [2.304, 0.966, 14.4], [7.929, 3.869, 6.552], [6.122, 7.766, 12.531], [1.784, 10.377, 10.536], [6.676, 9.743, 8.166], [6.801, 7.912, 6.423], [5.627, 1.62, 7.843], [6.175, 0.134, 5.767], [4.746, 4.903, 14.494], [0.434, 5.36, 7.166], [0.163, 8.031, 6.473], [10.201, 8.49, 9.619], [8.871, 8.057, 10.454], [6.939, 3.715, 15.387], [2.85, 6.506, 15.128], [0.928, 6.899, 7.379], [2.892, 5.455, 8.957], [7.207, 5.324, 6.441], [4.639, 10.265, 11.27], [1.895, 4.332, 12.791], [4.846, 7.188, 13.311], [1.234, 4.383, 14.233], [10.435, 2.966, 17.82], [1.573, 0.602, 21.467], [10.317, 8.708, 23.477], [6.956, 4.659, 19.343], [7.064, 8.19, 17.924], [3.32, 2.019, 21.95], [4.636, 2.358, 14.827], [1.568, 1.569, 17.554], [6.822, 0.649, 23.422], [10.288, 6.71, 15.691], [10.318, 7.268, 21.953], [0.357, 9.452, 15.61], [4.928, 4.574, 17.65], [8.609, 5.75, 19.41], [5.069, 8.382, 21.663], [8.514, 6.765, 17.684], [1.208, 5.442, 15.922], [10.175, 4.397, 19.21], [5.07, 9.855, 23.052], [8.58, 5.854, 21.467], [3.319, 0.65, 23.423], [8.566, 8.38, 21.665], [1.762, 10.59, 16.094], [3.325, 4.632, 19.707], [3.248, 1.789, 19.783], [6.816, 8.708, 23.48], [5.069, 3.133, 21.66], [6.821, 5.898, 23.422], [5.07, 4.605, 23.05], [1.556, 5.677, 19.358], [6.124, 8.054, 16.032], [10.322, 5.899, 23.427], [3.32, 5.9, 23.425], [3.32, 8.71, 23.478], [8.581, 0.602, 21.467], [1.572, 5.852, 21.468], [10.322, 0.648, 23.425], [10.146, 8.208, 17.036], [1.738, 4.28, 17.639], [8.57, 3.131, 21.665], [6.527, 10.031, 18.531], [3.499, 9.646, 16.394], [1.608, 6.898, 17.614], [1.569, 8.38, 21.666], [3.533, 9.792, 19.278], [3.198, 8.204, 18.055], [3.318, 7.27, 21.952], [6.817, 7.269, 21.953], [1.57, 9.855, 23.052], [5.043, 7.322, 18.09], [6.806, 1.701, 19.848], [10.098, 3.953, 16.248], [5.074, 0.606, 21.467], [10.322, 3.458, 23.474], [8.57, 9.854, 23.052], [6.818, 3.459, 23.476], [1.572, 3.131, 21.663], [1.572, 4.604, 23.052], [1.721, 0.446, 19.372], [3.322, 3.458, 23.476], [4.789, 1.593, 17.613], [5.161, 5.636, 19.312], [6.819, 2.021, 21.951], [10.389, 6.921, 19.856], [6.94, 7.201, 19.8], [8.573, 4.604, 23.052], [5.104, 0.639, 19.354], [8.973, 9.274, 18.549], [8.458, 0.577, 19.207], [10.321, 2.017, 21.95], [5.071, 5.855, 21.466], [3.069, 7.155, 19.789], [5.815, 5.863, 16.16], [8.406, 8.88, 16.097], [10.392, 1.422, 19.718], [8.242, 1.71, 15.002], [1.308, 9.454, 18.038], [2.239, 6.494, 10.595], [8.772, 1.78, 17.661], [3.48, 3.219, 18.087], [2.731, 2.972, 12.6], [8.8, 4.983, 14.734], [6.778, 3.163, 17.612], [8.378, 10.028, 11.925], [6.644, 10.452, 14.971], [4.903, 0.6, 15.741]]}, "run_times": ["melt and quench of 2 cells with the learned potential PET-MAD, 64 runs (158 atoms): 2,750 to 7,012 s each on 4 vCPUs (AMD EPYC, Intel Xeon).", "r²SCAN relaxation, 126 runs (158 atoms): 117 to 786 s each on 16 vCPUs (AMD EPYC, Intel Xeon).", "HSE06 single point, 4 runs (158 atoms): 365 to 646 s each on 16 vCPUs (AMD EPYC)."]}